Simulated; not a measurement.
{"formula": "TaMoN", "space_group": "P4/nmm", "property": "shifts of the vibrations at Γ with pressure", "method": {"name": "harmonic modes at Γ, from force constants by perturbation theory in r²SCAN, in cells with 2% less and more volume, with the shape and atoms relaxed", "program": "The DFT code, with our own scripts for the modes and their slopes", "known_error": "In our only test on a metal, Sb, the slope was nearly twice the measured one, while in 14 insulators without moments, half of 62 measured slopes, all under 10 cm⁻¹ per GPa, were met within 0.4."}, "notes": ["A Grüneisen parameter is −d ln ν/d ln V, and a slope is that times the frequency over the bulk modulus, both at zero pressure and 0 K.", "In our tests, two codes' Grüneisen parameters differed by up to 0.15 for lines above 170 cm⁻¹, and mostly by up to 0.4 for those from 90 to 150, and none under 90 was compared. For a line near 90 cm⁻¹ that pressure softens fast, they were −5.9 and −4.4.", "The k-points can move a metal's low modes far: in our tests a denser mesh raised one by half in one metal, and made a large imaginary one real in another.", "The values leave out spin–orbit coupling."], "caution": "Some of these results are doubtful; see the notes after them.", "structure": {"origin_choice": 2, "cell": {"a": 3.077, "c": 7.813}, "sites": [["Ta", "2c", 0.25, 0.25, 0.1663], ["Mo", "2c", 0.25, 0.25, 0.597], ["N", "2c", 0.25, 0.25, 0.8768]], "relaxed_in": "r²SCAN", "starting_structure": "a measured one from the Crystallography Open Database"}, "values": {"highest_mode_slope_cm-1_per_GPa": 3.3, "highest_mode_gruneisen_parameter": 1.78, "least_gruneisen_parameter_of_modes_from_50_cm-1": 1.1, "modes": [{"frequency_cm-1": 114, "symmetry": "Eg", "allowed_in": "Raman", "gruneisen_parameter": 1.1, "slope_cm-1_per_GPa": 0.4, "kinetic_energy_and_motion": "Ta 93%"}, {"frequency_cm-1": 133, "symmetry": "Eu", "allowed_in": "infrared", "gruneisen_parameter": 1.4, "slope_cm-1_per_GPa": 0.6, "kinetic_energy_and_motion": "Mo 67%, Ta 32%"}, {"frequency_cm-1": 166, "symmetry": "A1g", "allowed_in": "Raman", "gruneisen_parameter": 2.3, "slope_cm-1_per_GPa": 1.2, "kinetic_energy_and_motion": "Ta 96%"}, {"frequency_cm-1": 218, "symmetry": "A2u", "allowed_in": "infrared", "gruneisen_parameter": 1.91, "slope_cm-1_per_GPa": 1.3, "kinetic_energy_and_motion": "Mo 63%, Ta 36%"}, {"frequency_cm-1": 234, "symmetry": "Eg", "allowed_in": "Raman", "gruneisen_parameter": 1.89, "slope_cm-1_per_GPa": 1.4, "kinetic_energy_and_motion": "Mo 96%"}, {"frequency_cm-1": 299, "symmetry": "A1g", "allowed_in": "Raman", "gruneisen_parameter": 1.76, "slope_cm-1_per_GPa": 1.6, "kinetic_energy_and_motion": "Mo 93%"}, {"frequency_cm-1": 443, "symmetry": "Eu", "allowed_in": "infrared", "gruneisen_parameter": 2.38, "slope_cm-1_per_GPa": 3.3, "kinetic_energy_and_motion": "N 94%; stretches Ta–N"}, {"frequency_cm-1": 509, "symmetry": "Eg", "allowed_in": "Raman", "gruneisen_parameter": 2.07, "slope_cm-1_per_GPa": 3.3, "kinetic_energy_and_motion": "N 97%; stretches Ta–N"}, {"frequency_cm-1": 557, "symmetry": "A2u", "allowed_in": "infrared", "gruneisen_parameter": 2.04, "slope_cm-1_per_GPa": 3.5, "kinetic_energy_and_motion": "N 94%; stretches Ta–N and Mo–N"}, {"frequency_cm-1": 600, "symmetry": "A1g", "allowed_in": "Raman", "gruneisen_parameter": 1.78, "slope_cm-1_per_GPa": 3.3, "kinetic_energy_and_motion": "N 97%; stretches Ta–N and Mo–N"}], "bulk_modulus_GPa": 321, "percent_change_of_axes_for_1_percent_of_volume": {"a": 0.3, "c": 0.39}}, "ground_state": {"method": "r²SCAN", "program": "dft", "energy_above_hull_meV_per_atom": 19, "magnetic_order": "none"}, "notes_on_the_results": {"notes": ["If it's really a metal, free electrons largely hide the infrared lines.", "A separate calculation of its harmonic spectrum, by frozen waves, found no imaginary mode at its own wavevectors."]}, "run_times": {"this_property": ["r²SCAN relaxation in a fixed cell, 7 runs (6 atoms, 1,152 k-points): from 7 s (3 steps) to 14 s (4 steps) on 16 vCPUs, summing to 69 s.", "r²SCAN DFPT Γ-point phonons with their ground state, 3 runs (6 atoms, 1,152 k-points): 2.1 to 2.4 min each on 16 vCPUs (AMD EPYC), summing to 6.6 min.", "Together these used 2.1 vCPU-hours."]}}